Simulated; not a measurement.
{"formula": "Gd(CN2)Cl", "space_group": "P2_1/m", "property": "refractive index and optical absorption", "method": {"name": "r²SCAN by independent particles, moved to HSE06's gap, without excitons, local fields, phonons or spin–orbit coupling", "program": "dft", "known_error": "We have no test on magnets, and in our tests on 54 other crystals with direct gaps over 1.2 eV, it missed the refractive index measured below the gap by 3% on average."}, "notes": ["The onsets rest on HSE06's gap, which is too narrow in such halides, and leave out excitons, which lower a real edge and so take back part of that error. In our tests on five, that gap lay from 1.5 eV under the measured edge of absorption to 0.3 above it.", "The remaining notes are on the crystal's structure and ground state.", "The gap in r²SCAN is typically 20 to 30% too narrow, by our tests.", "r²SCAN can choose the wrong magnetic order, or give one to a crystal that really has none."], "structure": {"cell": {"a": 5.32, "b": 3.75, "c": 7.397, "beta": 98.35}, "sites": [["Gd", "2e", 0.1607, 0.25, 0.234], ["C", "2e", 0.3522, 0.25, 0.8574], ["N", "2e", 0.1267, 0.25, 0.8825], ["N", "2e", 0.5734, 0.25, 0.837], ["Cl", "2e", 0.7522, 0.25, 0.4667]], "relaxed_in": "r²SCAN", "starting_structure": "a calculated one, made by putting other elements into a structure from the Materials Project or the Crystallography Open Database and relaxing it with the learned potential PET-OMat"}, "values": {"refractive_index_at_long_wavelengths": 2.05, "electronic_permittivity": 4.21, "refractive_index_at_589_nm": 2.09, "refractive_index_at_589_nm_by_polarisation": {"at 19° from c": 1.93, "along b": 1.94, "at 10° from a": 2.38}, "birefringence_at_long_wavelengths": 0.409, "birefringence_at_589_nm": 0.443, "abbe_number": 35, "onset_of_direct_absorption_at_1_per_μm_eV": 4.95, "onset_above_band_gap_eV": 0.33, "onset_of_direct_absorption_at_10_per_μm_eV": 5.1, "direct_absorption_at_589_nm_per_μm": 0, "efficiency_of_an_ideal_solar_cell_0.5_μm_thick_by_direct_absorption_percent": 0.0}, "ground_state": {"method": "r²SCAN", "program": "dft", "energy_above_hull_meV_per_atom": 0, "magnetic_order": "antiferromagnetic"}, "notes_on_the_results": {"notes": ["Every transition is moved up by 1.71 eV, which makes the least direct gap 4.95 eV, as in HSE06. The band gap in HSE06 is 4.62 eV, and without phonons nothing is absorbed between the two.", "The transition across r²SCAN's least direct gap is weak: its Kane energy 2|p|²/m is 0.16 eV, as a mean over polarisations. That is summed over the 4 transitions within about 0.03 eV of the lowest. The first transition at that point whose mean Kane energy is 1 eV or more lies 1.12 eV higher.", "The polarisations' onsets lie close together: their spread, from where one reaches 1 per μm to where all do, is 0.07 eV.", "Up to 12 eV, the mean ε₂, smoothed by 0.1 eV, has peaks of 1.6 at 5.5 eV and 6.2 at 8.1 eV.", "In a magnet one shift for all transitions is crude, and those within an ion's own shell, which colour many such crystals, are missing. Local fields, which are strong in a molecule or a molecular ion, would lower the index most along its bonds, and can halve the birefringence. r²SCAN misplaces the f levels of Gd, so the transitions from or to them are unreliable."]}, "run_times": {"this_property": ["HSE06 single point with band energies (20 atoms, 18 k-points, bands at 10 k-points, spin-polarised): 48 s on 16 vCPUs (Intel Xeon 6975P-C).", "r²SCAN single point with independent-particle optics (20 atoms, 144 k-points, 72-point k-mesh for the optics, 188 bands, k·p interpolation between the k-points, spin-polarised): 5.2 min on 4 vCPUs (AMD EPYC 9R45).", "r²SCAN single point with independent-particle optics (20 atoms, 144 k-points, 1 k-point for the optics, 81 empty bands, spin-polarised): 8.7 min on 4 vCPUs (Intel Xeon Platinum 8175M).", "Together these used 69 vCPU-minutes."]}}